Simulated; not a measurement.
{"formula": "Ba2In2O5", "space_group": "I-42m", "property": "effective masses", "method": {"name": "r²SCAN without spin–orbit coupling or phonons, as the bare bands' conductivity masses, averaged over each edge's carriers at 300 K", "program": "The DFT code and BoltzTraP2 26.3.1", "known_error": "In our tests against HSE06 with spin–orbit coupling, r²SCAN's mean masses were 8% off for the electrons of 12 semiconductors and 13% off for the holes of nine, which were mostly too light."}, "notes": ["A carrier's mass is the harmonic mean over directions.", "The distance to the next band is the least at one k-point, among the states within 0.1 eV of the edge.", "Coordinates of k are in the reciprocal axes of the conventional cell.", "The remaining notes are on the crystal's structure and ground state.", "The gap of an oxide of Zn, Cd, In or tetravalent Sn in r²SCAN is often half the real one."], "caution": "The crystal's structure or ground state is in some doubt; see the notes after the results.", "values": {"electron_mass_mₑ": 0.38, "electron_masses_by_direction_mₑ": {"in the ab plane": 0.37, "along c": 0.42}, "electron_density_of_states_mass_mₑ": 0.38, "effective_density_of_conduction_states_at_300_K_per_cm3": 5.8e+18, "conduction_bottom_at": "Γ", "distance_to_the_next_conduction_band_eV": 2.77, "hole_mass_mₑ": 2.1, "hole_masses_by_direction_mₑ": {"in the ab plane": 1.7, "along c": 3.7}, "hole_density_of_states_mass_mₑ": 2.2, "effective_density_of_valence_states_at_300_K_per_cm3": 8.2e+19, "valence_top_at": "zone-boundary point k = (0, 0, 1)", "distance_to_the_next_valence_band_eV": 0.34}, "structure": {"cell": {"a": 5.813, "c": 9.261}, "sites": [["Ba", "4c", 0, 0.5, 0], ["In", "4e", 0, 0, 0.2228], ["O", "2a", 0, 0, 0], ["O", "8i", 0.2252, 0.2252, 0.3172]], "relaxed_in": "r²SCAN", "starting_structure": "a calculated one from the Alexandria database"}, "ground_state": {"method": "r²SCAN", "program": "dft", "energy_above_hull_meV_per_atom": 71, "magnetic_order": "none"}, "notes_on_the_results": {"notes": ["The remaining notes are on the crystal's structure and ground state.", "Another structure of this formula, one from the Materials Project in space group Ima2, lies 70 meV per atom below the crystal."]}, "run_times": {"this_property": ["r²SCAN single point with band energies, 4 runs (9 atoms, 75 k-points): from 7 s (bands at 25 k-points) to 22 s (bands at 141 k-points) on 4 vCPUs (AMD EPYC), summing to 54 s.", "r²SCAN single point with band energies, 2 runs (9 atoms, 75 k-points, bands at 320 k-points): 8 to 11 s each on 16 vCPUs (AMD EPYC).", "BoltzTraP2, band interpolation and Boltzmann transport (9 atoms, 4 bands, 242 irreducible k-points): 16 s on 4 vCPUs (AMD EPYC).", "Together these used 9.7 vCPU-minutes."]}}